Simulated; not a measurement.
{"formula": "Mg6CuAg5", "space_group": "Cmmm", "property": "orbital make-up of the electronic states", "method": {"name": "r²SCAN, with Löwdin's projections of the states", "program": "our DFT code", "known_error": "In our tests on 61 crystals, our DFT code and VASP agreed within 0.05 eV on a centre and 1 point on a share nine times in ten, but another choice of orbitals often changes a share by 10 to 60% of itself, and typically moves a centre by 0.1 eV, or by 0.3 for an early metal's d and 0.7 for a metal's p."}, "notes": ["Our DFT code projects the states on free atoms' orbitals, made orthogonal by Löwdin's method, and our own script averages over energy, so counts and shares are approximate.", "A shell's centre is the mean energy of the middle 80% of its filled states, over all its element's atoms, and its marks are the means around their 10% and 90% points. Its count includes its share of the bonds, so a formally empty shell has one too.", "Energies are from the Fermi level, and states are counted down to −12 eV. A shell may have gaps between its marks, so its centre is a mean and needn't be a level. Weight in a distant band can pull a mark far out, and the centre too.", "Densities of states are of both spins, and are converged to about 5%, except beside narrow peaks and in dips. Those at the Fermi level are averaged over about 0.1 eV, so beside a steep edge they take in its tail."], "caution": "Some of these results are doubtful; see the notes after them.", "values": {"filled_shells": {"Cu 3d": {"electrons_per_atom": 9.9, "centre_eV": -3.01, "lower_mark_eV": -3.4, "upper_mark_eV": -2.5}, "Ag 4d": {"electrons_per_atom": 9.9, "centre_eV": -5.41, "lower_mark_eV": -6.1, "upper_mark_eV": -4.7}}, "states_at_the_fermi_level_per_eV_per_atom": 0.27, "mean_states_per_eV_per_atom_in_ranges_from_the_fermi_level": {"−1.5 to 0 eV": 0.31, "−0.3 to 0 eV": 0.28, "0 to 0.3 eV": 0.26, "0 to 1.5 eV": 0.25}, "shares_at_the_fermi_level_percent": {"Ag 4d": 4, "Cu 3d": 2, "the rest": 95}, "states_at_the_fermi_level_per_eV_per_atom_of_its_element": {"Cu 3d": 0.052, "Ag 4d": 0.024}}, "structure": {"cell": {"a": 4.637, "b": 13.913, "c": 6.537}, "sites": [["Mg", "4k", 0, 0, 0.242], ["Mg", "8n", 0, 0.3374, 0.2458], ["Cu", "2b", 0.5, 0, 0], ["Ag", "2c", 0.5, 0, 0.5], ["Ag", "4i", 0, 0.1686, 0], ["Ag", "4j", 0, 0.1686, 0.5]], "relaxed_in": "r²SCAN", "starting_structure": "a calculated one from the Alexandria database"}, "ground_state": {"method": "r²SCAN", "program": "our DFT code", "energy_above_hull_meV_per_atom": 15, "magnetic_order": "none"}, "notes_on_the_results": {"notes": ["Within 1.5 eV of the Fermi level the density of states, per eV and atom and averaged over about 0.1 eV, is highest (0.34) at −1.05 eV. Within 1.5 eV of the Fermi level it is lowest (0.24) at +0.80 eV.", "The rest of the states lies in shells that aren't named, such as most elements' outer s, or in no orbital, as between the atoms. At the Fermi level it is so large that the named shells are a poor description. Most metals' empty p shells aren't projected on, so their neighbours' counts and shares take in part of that weight.", "The remaining notes are on the crystal's structure and ground state.", "The crystal's relaxation began in space group P2/m with 12 atoms in the primitive cell, and ended within 0.03 Å of the higher symmetry of space group Cmmm."]}, "run_times": {"this_property": ["Our DFT code, r²SCAN single point with density of states (12 atoms, 240 k-points, 1,500-point k-mesh for the density of states): 44 s on 16 vCPUs (AMD EPYC)."]}}